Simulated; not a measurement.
{"formula": "Tl2UPuBr8", "space_group": "P2/m", "property": "magnetic ground state among collinear orders", "method": {"name": "r²SCAN+U (U = 1 eV on uranium)", "program": "dft", "known_error": "On oxides and halides of Ce and uranium we have tested it on only two measured magnets, which are too few to give its error."}, "notes": ["The moments are spins alone, and a site's is that within a sphere whose radius is about 0.4 of its atom's shortest bond.", "The values with spin–orbit coupling rest on a further run, with no atom moved and the spins started along c. All the others leave it out. A small change in an actinide's spin doesn't show that the coupling matters little.", "A partly filled 5f shell has several states in r²SCAN, and a calculation can end in one that is up to 0.1 eV per atom above the lowest, with another gap and another ranking of the magnetic orders.", "The moments on uranium and plutonium are the spins alone, without the orbital moment, which opposes the spin and is usually as large or larger. The real moments on uranium and plutonium, and their order, may be quite different, or they may vanish. With five 5f electrons plutonium's real moment is about 1 μB at most, and with six it is zero, so a larger spin here doesn't mean a larger real moment.", "r²SCAN puts the filled 5f levels of plutonium too high and the empty ones too low, so the real gap may be much wider than r²SCAN's, as it was by 1.5 to 2 eV in our tests of three dioxides."], "caution": "Some of these results are doubtful; see the notes after them.", "values": {"magnetic_order": "ferromagnetic", "kind_of_order_is_decided_in_this_method": false, "net_moment_μB_per_formula_unit": 8.0, "magnetisation_T": 0.2, "site_moments_μB": {"U": 2.73, "Pu": 4.82}, "with_spin_orbit": {"sizes_of_spin_moments_μB": {"U": 2.62, "Pu": 4.65}, "net_spin_moment_μB_per_formula_unit": 7.75}, "without_it_on_the_same_k_points": {"sizes_of_spin_moments_μB": {"U": 2.73, "Pu": 4.82}, "net_spin_moment_μB_per_formula_unit": 8.0}, "list_of_orders": [{"order": "spins opposed in none of the Pu–U pairs at 4.48 Å, all of the U–U pairs at 6.89 Å and all at 7.74 Å", "energy_meV_per_magnetic_atom": -0.6}, {"order": "spins opposed in none of the Pu–U pairs at 4.48 Å, none of the U–U pairs at 6.89 Å and all at 7.74 Å", "energy_meV_per_magnetic_atom": -0.2}, {"order": "spins opposed in none of the Pu–U pairs at 4.48 Å, all of the U–U pairs at 6.89 Å and none at 7.74 Å", "energy_meV_per_magnetic_atom": -0.2}, {"order": "parallel spins", "energy_meV_per_magnetic_atom": 0}, {"order": "spins opposed in all of the Pu–U pairs at 4.48 Å, all of the U–U pairs at 6.89 Å and none at 7.74 Å", "energy_meV_per_magnetic_atom": 8.3}, {"order": "Pu opposed to U (spins opposed in all of the Pu–U pairs at 4.48 Å, none of the U–U pairs at 6.89 Å and none at 7.74 Å)", "energy_meV_per_magnetic_atom": 8.7}]}, "structure": {"cell": {"a": 6.892, "b": 8.956, "c": 7.739, "beta": 91.34}, "sites": [["Tl", "2i", 0, 0.2514, 0], ["U", "1g", 0.5, 0, 0.5], ["Pu", "1h", 0.5, 0.5, 0.5], ["Br", "2m", 0.2795, 0, 0.1811], ["Br", "2n", 0.2787, 0.5, 0.189], ["Br", "4o", 0.2647, 0.2516, 0.631]], "relaxed_in": "r²SCAN+U (U = 1 eV on uranium)", "starting_structure": "a calculated one from the Alexandria database"}, "ground_state": {"method": "r²SCAN+U", "program": "dft", "energy_above_hull_meV_per_atom": 77}, "notes_on_the_results": {"notes": ["By their coarse meshes of k-points, the list's energies can be several meV off.", "The magnetic order is undecided, since the lowest states are too close to rank with confidence. One of them has opposed spins and no net moment, and the values are for another.", "This is the lowest state found from 12 collinear starts. The list's distances and energies, per U or Pu atom, are from rougher runs with fewer k-points, on the structure relaxed from parallel spins. With the full k-points, and relaxed only where that promised a gain, the best other state lies 0.1 meV per U or Pu atom higher. The list leaves out further states, from +3.9 up.", "The electrons with a U may settle in several states, and this is the lowest that a search found in this cell."]}}